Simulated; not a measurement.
{"formula": "CuInSe2", "space_group": "I-42m", "property": "dielectric response", "method": {"name": "r²SCAN perturbation theory for the field, and r²SCAN+rVV10 finite displacements for the vibrations, at 0 K", "program": "dft", "known_error": "In our tests against measurements, in r²SCAN, electronic permittivities over 5, in transition metals' compounds, were typically 16% too high (12 crystals), and static ones under 20 in those compounds were 13% off (10, mostly measured at room temperature)."}, "notes": ["In our tests on crystals that have gaps under 1.5 eV and no Pb or Bi, the electronic permittivity was up to 40% off.", "Our six compounds of Cu had electronic permittivities 15 to 38% too high.", "The indices and the reflectance, at normal incidence, hold well below the gap and above the vibrations, and the polarisability is by Clausius and Mossotti's relation. A single permittivity is a mean over directions, and the single index and the reflectance follow from the mean electronic permittivity. The principal indices are listed lowest first, and the birefringence is their spread.", "Tensors have x along a and y in the plane of a and b, and a Born tensor is that of the atom at its site's listed position, with a row for each direction of the field.", "The listed frequencies are harmonic, at Γ and transverse, with each degenerate set given once. Stability away from Γ wasn't calculated.", "The static permittivity is for a cell that keeps its shape, so it leaves out any part from a piezoelectric strain.", "The remaining notes are on the crystal's structure and ground state.", "r²SCAN+rVV10 puts Cu's and Ag's filled d levels too high, so such a compound's gap is typically 0.6 to 1.1 eV too narrow, and can close."], "structure": {"cell": {"a": 5.754, "c": 12.373}, "sites": [["Cu", "4e", 0, 0, 0.1001], ["In", "4d", 0, 0.5, 0.25], ["Se", "8i", 0.2231, 0.2231, 0.3831]], "relaxed_in": "r²SCAN+rVV10", "starting_structure": "a calculated one from the Open Quantum Materials Database"}, "values": {"static_permittivity": 10.8, "electronic_permittivity": 6.94, "ionic_permittivity": 3.9, "refractive_index": 2.64, "principal_refractive_indices": [2.628, 2.628, 2.649], "birefringence": 0.021, "reflectance_below_the_gap": 0.202, "electronic_polarisability_Å3_per_formula_unit": 16.3, "static_permittivity_tensor": [[11.2, 0, 0], [0, 11.2, 0], [0, 0, 10.1]], "electronic_permittivity_tensor": [[6.91, 0, 0], [0, 6.91, 0], [0, 0, 7.02]], "born_charges_e": [{"site": "Cu", "mean": 0.54, "tensor": [[0.39, -0.2, 0], [-0.2, 0.39, 0], [0, 0, 0.86]]}, {"site": "In", "mean": 2.74, "tensor": [[2.99, -0.42, 0], [0.42, 2.99, 0], [0, 0, 2.24]]}, {"site": "Se", "mean": -1.64, "tensor": [[-1.69, 0.71, -0.2], [0.71, -1.69, -0.2], [-0.16, -0.16, -1.55]]}], "infrared_active_frequencies_cm-1": [47, 62, 73, 82, 185, 187, 192, 220, 305], "permittivity_that_each_adds": [1.34, 0.66, 0.11, 0.02, 1.21, 0.18, 0.14, 0.23, 0.03], "other_optical_frequencies_cm-1": [54, 148, 162, 173, 191, 207], "highest_polar_longitudinal_frequency_cm-1": 306}, "measured": ["Measured on CuInSe2 (I-42d): electronic permittivity 8.1 (high frequency).", "Measured on CuInSe2 (I-42d): electronic permittivity 8.1.", "Measured on CuInSe2 (I-42d): highest zone-centre phonon 212 cm⁻¹ (unpolarised far-infrared reflectivity).", "Measured on CuInSe2 (chalcopyrite, I-42d): refractive index 2.8 (at 600 nm).", "Measured on CuInSe2 (chalcopyrite, I-42d): refractive index 2.7 (at 1400 nm, 300 K).", "Measured on CuInSe2 (chalcopyrite, I-42d): refractive index 2.9.", "Measured on CuInSe2 (chalcopyrite, I-42d): static permittivity 13.6 (300 K, capacitance)."], "ground_state": {"method": "r²SCAN+rVV10", "program": "dft", "energy_above_hull_meV_per_atom": 92, "magnetic_order": "none"}, "notes_on_the_results": {"notes": ["Of the 3.90 that the ions add to the mean permittivity, 1.34 comes from the vibration at 47 cm⁻¹ (kinetic energy 54% Se, 30% Cu and 16% In), 1.21 from that at 185 cm⁻¹ (64% Se and 36% In) and 0.66 from that at 62 cm⁻¹ (80% Cu and 13% Se). The polar vibrations' mean frequency, weighted by what each adds and taken over inverse squares, is 67 cm⁻¹.", "The lowest optical vibration's kinetic energy is 54% Se, 30% Cu and 16% In, and the highest one's 69% Cu and 31% Se.", "The remaining notes are on the crystal's structure and ground state.", "The crystal lies 92 meV per atom above another structure of this formula, a measured one (COD 1563481) in space group I-42d."]}, "run_times": {"this_property": ["r²SCAN+rVV10 finite-difference Γ-point phonons with their ground state (8 atoms, 75 k-points): 35 s on 16 vCPUs (AMD EPYC).", "r²SCAN DFPT permittivity and Born charges with their ground state (8 atoms, 75 k-points, further k-points of its own for the field's response): 64 s on 4 vCPUs (AMD EPYC).", "Together these used 14 vCPU-minutes."]}}